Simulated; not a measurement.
{"formula": "Sr3Ga2O6", "space_group": "I4/mmm", "property": "spin–orbit splittings at the band edges", "method": {"name": "r²SCAN with spin–orbit coupling", "program": "dft", "known_error": "In our tests on 11 semiconductors with no atom heavier than tellurium, r²SCAN's split-off energies were typically 5% under the measured ones (in Carrier and Wei, arXiv:cond-mat/0403409), while its gaps are usually too narrow, and its spin splittings have had only one test against measurement (Sakano et al., arXiv:1205.3005)."}, "notes": ["The bands, and so the gap, were made self-consistent with spin–orbit coupling, with no atom moved.", "The crystal has an inversion, which with time reversal keeps every level twofold, so no band's spins are split.", "Coordinates of k are in the reciprocal axes of the conventional cell.", "The remaining notes are on the crystal's structure and ground state.", "The gap in r²SCAN is typically 20 to 30% too narrow, by our tests."], "values": {"r²SCAN_gap_without_the_coupling_eV": 1.78, "r²SCAN_gap_with_the_coupling_eV": 1.78, "valence_top_at": "near k = (0.5, 0.5, 0.14)", "conduction_bottom_at": "Γ", "valence_spin_splitting_meV": 0, "valence_spin_splitting_coefficient_α_eV_Å": 0, "conduction_spin_splitting_meV": 0, "conduction_spin_splitting_coefficient_α_eV_Å": 0}, "structure": {"cell": {"a": 3.851, "c": 20.17}, "sites": [["Sr", "2a", 0, 0, 0], ["Sr", "4e", 0, 0, 0.1817], ["Ga", "4e", 0, 0, 0.3961], ["O", "4e", 0, 0, 0.3037], ["O", "8g", 0, 0.5, 0.0845]], "relaxed_in": "r²SCAN", "starting_structure": "a calculated one from the Open Quantum Materials Database"}, "ground_state": {"method": "r²SCAN", "program": "dft", "energy_above_hull_meV_per_atom": 16, "magnetic_order": "none"}, "notes_on_the_results": {"notes": ["Without the coupling, neither edge is a threefold level that lies clear of the other bands, so no split-off energy is given."]}, "run_times": {"this_property": ["r²SCAN+SOC single point with band energies (11 atoms, 72 k-points, with a search for the band edges): 27 s on 16 vCPUs (AMD EPYC)."]}}